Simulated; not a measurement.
{"formula": "LiCuF2", "space_group": "R-3m", "property": "relaxed structure and formation energy", "method": {"name": "r²SCAN", "program": "dft", "known_error": "On oxides and halides in our tests, it missed measured formation enthalpies by 0.07 eV per atom and volumes by 1% on average. Its competing phases and elements may have used any of our builds. Put on one zero, their energies agreed within 0.13 meV per atom in nine of ten, but about one magnetic run in fifty ended in another state."}, "notes": ["A learned potential took the relaxation's first steps, and DFT finished it. No distortion of lower symmetry was looked for, except any that an order of spins or orbitals brings, so the crystal may be unstable against one.", "The hull is built from a list of measured and predicted phases of these elements, in the same method. Most of those were relaxed by a learned potential and then loosely by DFT, which in a few left the potential's cell as it was.", "In our tests the cohesive energies of 22 transition metals missed by 0.4 eV per atom on average, and a compound carries its elements' errors in proportion.", "The formation energy is relative to bcc Li, fcc Cu and F₂ molecules.", "The relaxed crystal is itself among the listed phases, one from the Materials Project.", "r²SCAN puts Cu's and Ag's filled d levels too high, so such a compound's gap is typically 1 to 2 eV too narrow, and can close."], "structure": {"cell": {"a": 2.873, "c": 17.393}, "sites": [["Li", "3a", 0, 0, 0], ["Cu", "3b", 0, 0, 0.5], ["F", "6c", 0, 0, 0.3952]], "relaxed_in": "r²SCAN", "before_relaxation": {"source": "a calculated one from the Materials Project", "space_group": "R-3m", "cell": {"a": 2.851, "c": 17.403}, "sites": [["Li", "3a", 0, 0, 0], ["Cu", "3b", 0, 0, 0.5], ["F", "6c", 0, 0, 0.3951]]}}, "values": {"formation_energy_eV_per_atom": -2.222, "energy_above_hull_meV_per_atom": 51, "cohesive_energy_eV_per_atom": 4.03, "band_gap_eV": 2.2, "gap_is_direct": false, "least_direct_gap_eV": 3.2, "density_g_per_cm3": 4.35, "volume_Å3_per_atom": 10.36, "magnetic_order": "none", "dimensions_of_bonding": 3, "is_polar": false, "nearest_neighbours_Å": {"Cu–F": 1.82, "Li–F": 1.98}, "neighbours": {"Li": "6 F at 1.98 Å [LiF₆ octahedron, angles 87 to 93°]", "Cu": "2 F at 1.82 Å (180° apart) and 6 Cu at 2.87 Å", "F": "1 Cu at 1.82 Å and 3 Li at 1.98 Å"}, "shortest_distances_of_other_pairs_Å": {"Li–Li": 2.87, "Li–Cu": 3.34}, "lowest_mixture_of_other_formulas": [{"formula": "LiF", "space_group": "Fm-3m", "share_of_atoms": 0.5, "formation_energy_eV_per_atom": -3.171, "structure_is_from": "the Materials Project"}, {"formula": "CuF2", "space_group": "P2_1/c", "share_of_atoms": 0.375, "formation_energy_eV_per_atom": -1.833, "structure_is_from": "the Materials Project"}, {"formula": "Cu", "share_of_atoms": 0.125}], "energy_above_that_mixture_meV_per_atom": 51}, "notes_on_the_results": {"notes": ["Through its 6 F, Li shares edges with 6 Li. That count leaves out Cu.", "Learned potentials relaxed some other structures of this formula and put them higher, and DFT didn't calculate them. The nearest is in space group P2_1/c, and is estimated to lie about 65 meV per atom higher.", "No moments survive from a start with parallel spins.", "The band gap is indirect, from the zone-boundary point k = (0, 0.5, 1) to Γ. The least direct gap lies at Γ. Here k is in the reciprocal axes of the conventional cell."]}, "run_times": {"relaxation_and_ground_state": ["The learned potential PET-MAD, first guess at the structure, which DFT may not use (4 atoms): 13 s on 4 vCPUs (AMD EPYC).", "r²SCAN single point, 2 runs (4 atoms): 4 s (1,323 k-points) and 6 s (256 k-points, spin-polarised) on 4 vCPUs.", "r²SCAN relaxation (4 atoms, 256 k-points, 6 steps): 4 s on 4 vCPUs (Intel Xeon 6975P-C).", "r²SCAN single point with band energies, 2 runs (4 atoms, 256 k-points): 3 s (bands at 155 k-points) and 3 s (bands at 17 k-points) on 4 vCPUs (Intel Xeon).", "Together these used 2.2 vCPU-minutes."]}}